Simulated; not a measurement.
{"formula": "Ag2GeSiS4", "space_group": "Pmn2_1", "property": "dielectric response", "method": {"name": "r²SCAN perturbation theory, at 0 K", "program": "dft"}, "notes": ["The indices and the reflectance, at normal incidence, hold well below the gap and above the vibrations, and the polarisability is by Clausius and Mossotti's relation. A single permittivity is a mean over directions, and the single index and the reflectance follow from the mean electronic permittivity. The principal indices are listed lowest first, and the birefringence is their spread.", "Tensors have x along a and y in the plane of a and b, and a Born tensor is that of the atom at its site's listed position, with a row for each direction of the field. An element's sites are numbered in the structure's order.", "The listed frequencies are harmonic, at Γ and transverse, with each degenerate set given once. Stability away from Γ wasn't calculated.", "The static permittivity is for a cell that keeps its shape, so it leaves out any part from a piezoelectric strain.", "The remaining notes are on the crystal's structure and ground state.", "r²SCAN puts Cu's and Ag's filled d levels too high, so such a compound's gap is typically 0.6 to 1.1 eV too narrow, and can close."], "caution": "Some of these results are doubtful; see the notes after them.", "structure": {"cell": {"a": 8.786, "b": 6.511, "c": 6.09}, "sites": [["Ag", "4b", 0.2518, 0.1948, 0], ["Ge", "2a", 0, 0.2856, 0.4673], ["Si", "2a", 0, 0.6555, 0.9978], ["S", "2a", 0, 0.3481, 0.8667], ["S", "2a", 0, 0.6392, 0.3556], ["S", "4b", 0.2039, 0.8063, 0.9109]], "relaxed_in": "r²SCAN", "starting_structure": "a calculated one from the Alexandria database"}, "values": {"static_permittivity": 22.5, "electronic_permittivity": 7.3, "ionic_permittivity": 15.2, "refractive_index": 2.7, "principal_refractive_indices": [2.445, 2.623, 3.005], "birefringence": 0.56, "reflectance_below_the_gap": 0.211, "electronic_polarisability_Å3_per_formula_unit": 28.2, "static_permittivity_tensor": [[48.2, 0, 0], [0, 8.72, 0], [0, 0, 10.5]], "electronic_permittivity_tensor": [[9.03, 0, 0], [0, 5.98, 0], [0, 0, 6.88]], "born_charges_e": [{"site": "Ag", "mean": 1.03, "tensor": [[0.92, 0.12, 0.14], [0.1, 1.13, -0.06], [0.15, 0, 1.04]]}, {"site": "Ge", "mean": 3.09, "tensor": [[4.81, 0, 0], [0, 1.83, -0.04], [0, -0.4, 2.63]]}, {"site": "Si", "mean": 3.18, "tensor": [[4.04, 0, 0], [0, 2.43, -0.28], [0, 0.45, 3.08]]}, {"site": "S1", "mean": -1.83, "tensor": [[-1.04, 0, 0], [0, -1.88, -0.64], [0, -1.11, -2.57]]}, {"site": "S2", "mean": -1.78, "tensor": [[-0.92, 0, 0], [0, -1.9, 0.6], [0, 0.64, -2.51]]}, {"site": "S3", "mean": -2.36, "tensor": [[-4.37, -0.68, 0.34], [-0.53, -1.37, 0.2], [0.26, 0.02, -1.35]]}], "infrared_active_frequencies_cm-1": [43, 48, 52, 57, 59, 62, 64, 86, 87, 87, 97, 98, 142, 146, 167, 184, 198, 211, 216, 223, 241, 246, 247, 256, 264, 271, 299, 299, 384, 385, 457, 463, 490, 505, 509], "permittivity_that_each_adds": [0.0, 0.04, 0.01, 0.01, 3.29, 0.21, 0.09, 0.07, 0.0, 8.98, 0.21, 0.02, 0.22, 0.01, 0.57, 0.0, 0.07, 0.0, 0.01, 0.01, 0.02, 0.0, 0.0, 0.0, 0.27, 0.0, 0.1, 0.03, 0.0, 0.01, 0.28, 0.0, 0.0, 0.48, 0.17], "other_optical_frequencies_cm-1": [38, 47, 57, 68, 84, 178, 214, 227, 273, 524], "highest_polar_longitudinal_frequency_cm-1": 548}, "ground_state": {"method": "r²SCAN", "program": "dft", "energy_above_hull_meV_per_atom": 40, "magnetic_order": "none"}, "notes_on_the_results": {"notes": ["The k-mesh may be coarse for the vibrations. It wasn't refined further, since a small error in their forces would change the static permittivity by under 4%.", "Of the 15.2 that the ions add to the mean permittivity, 8.98 comes from the vibration at 87 cm⁻¹ (kinetic energy 49% S, 31% Ge and 15% Ag) and 3.29 from that at 59 cm⁻¹ (79% Ag and 13% S). The polar vibrations' mean frequency, weighted by what each adds and taken over inverse squares, is 82 cm⁻¹.", "The lowest optical vibration's kinetic energy is 87% Ag and 13% S, and the highest one's 66% Si and 33% S."], "on_the_method": {"known_error": "In our tests against measurements, in r²SCAN, electronic permittivities over 5, in transition metals' compounds, were typically 16% too high (12 crystals), and static ones from 20 to 40 were 16% off (20, mostly measured at room temperature)."}}, "run_times": {"this_property": ["r²SCAN DFPT Γ-point phonons, permittivity and Born charges with their ground state (16 atoms, 54 k-points, 567-point k-mesh for the density and further k-points of its own for the field's response): 2.6 min on 16 vCPUs (AMD EPYC)."]}}